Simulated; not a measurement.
{"fragment": "cod", "formula": "C8H12", "abbreviations": {"cod": "1,5-cyclooctadiene, C8H12"}, "face": "Ir(111)", "about": "Part of a network of reactions for the thermal atomic layer deposition of Ir on itself. The slab was cut from the crystal at rev-vdW-DF2's lattice (a = 3.859 Å), and is 11.1 Å thick, with its lowest 67% of atoms held. In rev-vdW-DF2's tests of this slab with Cl, CO and an adatom, a finer k-mesh than the energies' moved an energy of adsorption by up to 0.02 eV (1.0%), a wider cell (where the site was the same) by 0.05 eV (2.3%), and more held layers by 0.06 eV (2.9%), where the percentages are of those energies' mean size.", "method": "Plane-wave PAW DFT. rev-vdW-DF2 made the structures and vibrations, from starts that learned potentials proposed, and r²SCAN+rVV10, optB88-vdW and RPBE are single points on those structures. optB88-vdW is close kin to rev-vdW-DF2, so their agreement shows little, and RPBE has no dispersion, so it binds large fragments too weakly. A star marks what is adsorbed. Each fragment is alone in its cell on a clean face, where a film that grows is crowded and rough. Energies are electronic, with no zero-point energy unless they say so. The slab is Ir96, with its lowest 64 atoms held, in a cell of 1.03 nm² by 27.5 Å, with a dipole correction. Its k-mesh is 2×2 shifted for structures and 3×3 shifted for energies, which are extrapolated from a Gaussian smearing of 0.2 eV. Each energy had a search for lower electronic states. rev-vdW-DF2's also tested for a magnet, and the other methods have spin only where it found one. Free molecules and solids were relaxed in rev-vdW-DF2 too, in cells and meshes of their own, and each method has one cutoff for them and the slab. Atoms count as bonded within 1.22 times the sum of their covalent radii plus 0.1 Å, and hollows of different stacking aren't told apart. Wavenumbers are with the slab held still, so by the reduced mass the stretch of a bond to one of its atoms is too low, by up to about half where that atom is much the lighter.", "search": "The learned potential PET-MAD relaxed 64 starts, which were made by docking it at random sites. It then tried 32 changes to the lowest. Another learned potential relaxed 96 more starts. DFT relaxed 4 of the proposed structures.", "known_errors": ["Against 9 binding energies of H, O and small molecules on Ru, Rh and Ir, derived from measurements, the mean absolute error was 0.33 eV (29% of the mean size) in rev-vdW-DF2, 0.49 (43%) in r²SCAN+rVV10, 0.33 (29%) in optB88-vdW and 0.29 (25%) in RPBE. In rev-vdW-DF2, all of them were too strong. RPBE's error is mostly that of NH₃ and two alkanes, which it binds too weakly or not at all. In rev-vdW-DF2, 7 differences between them of over 0.2 eV (0.61 on average) were 25% off, and 100% had the right sign. So rev-vdW-DF2 missed our pass mark (0.2 eV and 25%, with differences under 50% off and 85% right in sign). Trends between faces are barely tested. No measured case had a halogen, a precursor or a large ligand, or was on Mo or a compound.", "A random 75 early fragments were searched again, about three times as hard and from another seed. In rev-vdW-DF2 that found a state over 0.1 eV lower (3% of a mean formation energy) in 6 of them, by at most 0.8 eV. The larger ones among them had had about 50 to 65 starts on PET-MAD, where later ones have 112."], "first_starts_that_became_something_else_on_PET-MAD": {"cyclo[CCH2CH2CHCHCH2CH2CH]* + H*": 11}, "adsorption_energy_eV": {"reaction": "cod(g) → cod*", "rev-vdW-DF2": -2.07, "r²SCAN+rVV10": -2.54, "optB88-vdW": -1.95, "RPBE": 0.05, "range": "2.59 eV, 157% of their mean size (0.59 eV without RPBE)", "signs": "differ, but only by RPBE's"}, "formation_energy_eV": {"reaction": "8 CH4(g) → cod* + 10 H2(g)", "rev-vdW-DF2": 6.11, "r²SCAN+rVV10": 6.67, "optB88-vdW": 6.17, "RPBE": 9.34, "range": "3.23 eV, 46% of their mean size (0.56 eV without RPBE)", "signs": "agree"}, "desorption": {"about": "Whole, by detailed balance with an ideal gas, assuming that every collision sticks with no barrier, on 15 sites a nm². It may react sooner. The adsorbate's atoms vibrate harmonically on a rigid slab, with imaginary modes and those under 50 cm⁻¹ raised to that, which understates the entropy of what is loosely bound.", "°C": [200, 300, 400], "rev-vdW-DF2_zero_point_change_on_adsorbing_eV": -0.03, "free_energy_of_adsorption_at_10_Pa_eV": {"rev-vdW-DF2": [-0.64, -0.33, -0.03], "r²SCAN+rVV10": [-1.1, -0.8, -0.49], "optB88-vdW": [-0.52, -0.21, 0.09]}, "log10_rate_constant_per_s": {"rev-vdW-DF2": [-2.9, 0.9, 3.6], "r²SCAN+rVV10": [-7.9, -3.2, 0.1], "optB88-vdW": [-1.6, 2.0, 4.5], "range": [6.3, 5.2, 4.4]}, "unbound_at_this_structure_or_too_weakly_bound_for_a_rate_in": ["RPBE"]}, "in_rev-vdW-DF2": {"bonded": "C to 1 Ir (×4)", "bonds_to_the_slab_Å": {"C1–Ir(s)": [2.2], "C3–Ir(s)": [2.2], "C11–Ir(s)": [2.16], "C13–Ir(s)": [2.16]}, "own_bonds_Å": {"C1–C3": 1.42, "C3–C5": 1.5, "C5–C8": 1.52, "C8–C11": 1.52, "C11–C13": 1.52, "C13–C15": 1.52, "C1–C18": 1.5, "C15–C18": 1.53}, "bader_charge_e": -0.08, "bader_charges_e": {"C1": -0.08, "C3": -0.08, "C5": 0.05, "C8": 0.05, "C11": -0.1, "C13": -0.1, "C15": 0.05, "C18": 0.05}, "work_function_eV": {"clean": 5.75, "with_it": 4.42}, "d_band_centre_of_the_bonded_atoms_when_clean_eV": -2.13, "largest_move_of_a_slab_atom_Å": 0.28, "wavenumbers_cm-1": "93 97 115 145 189 206 277 301 323 347 412 424 524 568 571 696 715 758 787 797 834 902 912 967 970 986 1014 1027 1051 1132 1138 1181 1189 1211 1231 1257 1268 1284 1312 1336 1343 1347 1350 1376 1381 1407 1435 1457 2729 2735 2812 2819 2878 2883 2885 2897 2901 2910 2950 2955", "poses_and_their_eV_above_it_on_the_structures_mesh": [["C to 1 Ir (×4)", 0.0], ["C to 1 Ir (×4)", 0.03], ["C to 1 Ir (×3); H to 1 Ir (×2); C to 2 Ir", 0.07], ["C to 1 Ir (×4)", 0.14]], "structure_Å": "C1 0.00 0.00 2.29; H2 -1.09 0.17 2.22; C3 0.71 1.23 2.29; H4 0.02 2.10 2.22; C5 1.98 1.69 2.96; H6 2.35 2.55 2.36; H7 1.68 2.14 3.93; C8 3.15 0.74 3.20; H9 3.01 0.23 4.17; H10 4.04 1.37 3.33; C11 3.50 -0.33 2.17; H12 4.57 -0.57 2.33; C13 2.74 -1.65 2.17; H14 3.48 -2.45 2.33; C15 1.64 -1.88 3.20; H16 1.53 -2.97 3.32; H17 2.01 -1.50 4.17; C18 0.23 -1.33 2.96; H19 -0.30 -1.29 3.93; H20 -0.34 -2.07 2.36; Ir(s) 0.80 0.36 0.27; Ir(s) 3.59 0.31 0.11; Ir(s) 2.24 -2.04 0.11"}, "run_times": ["a search for a fragment's poses with the learned potential PET-MAD (116 atoms): 300 s on 16 vCPUs (AMD EPYC).", "relaxations with a learned potential, and not DFT (116 atoms): 14 s on one shared H100.", "rev-vdW-DF2 relaxation of a slab, 5 runs (96 to 116 atoms): 58 to 123 s each on 16 vCPUs (AMD EPYC).", "rev-vdW-DF2 single point on a slab, with a search for lower electronic states, 3 runs (96 to 116 atoms): 30 to 457 s each on 16 vCPUs (AMD EPYC).", "r²SCAN+rVV10 single point on a slab, with a search for lower electronic states, 2 runs (96 to 116 atoms): 206 to 217 s each on 16 vCPUs (AMD EPYC).", "optB88-vdW single point on a slab, with a search for lower electronic states, 2 runs (96 to 116 atoms): 52 to 70 s each on 16 vCPUs (AMD EPYC).", "RPBE single point on a slab, with a search for lower electronic states, 2 runs (96 to 116 atoms): 39 to 65 s each on 16 vCPUs (AMD EPYC).", "rev-vdW-DF2 force constants of an adsorbate by finite differences in the DFT code, 4 runs (116 atoms): 610 to 785 s each on 16 vCPUs (AMD EPYC)."]}